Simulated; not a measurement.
{"formula": "NbN", "space_group": "P6_3/mmc", "property": "plasma frequency and Fermi velocity", "method": {"name": "r²SCAN", "program": "The DFT code and BoltzTraP2 26.3.1", "known_error": "In our tests on 28 metals, its plasma frequencies missed the measured ones by 13% in the median and were mostly too high, most of all in the magnets Fe and FeSn, at 1.7 and 2.6 times the measured."}, "notes": ["BoltzTraP2 interpolated the bands from 364 irreducible k-points. The sums over the Fermi surface are at 300 K, without spin–orbit coupling. The plasma frequency is Drude's, unscreened. All electrons are taken to have one mean free path λ, which isn't calculated. Correlations that make electrons heavier are left out.", "The remaining notes are on the crystal's structure and ground state.", "A real form can lie above another if it is made at high pressure or temperature. DFT can also misrank two forms, as r²SCAN puts rutile above anatase, and hcp Co above bcc."], "structure": {"cell": {"a": 2.97, "c": 5.58}, "sites": [["Nb", "2c", "1/3", "2/3", 0.25], ["N", "2a", 0, 0, 0]], "relaxed_in": "r²SCAN", "starting_structure": "a measured one from the Crystallography Open Database"}, "values": {"plasma_frequency_eV": 3.1, "rms_fermi_velocity_1e5_m_per_s": 4.76, "resistivity_times_mean_free_path_1e-16_ohm_m2": 25.1, "lowest_plasma_frequency_eV": 2.92, "highest_plasma_frequency_eV": 3.42, "resistivity_times_mean_free_path_along_best_axis_1e-16_ohm_m2": 20.0, "resistivity_times_mean_free_path_along_worst_axis_1e-16_ohm_m2": 28.7}, "measured": ["Measured on NbN (Fm-3m): plasma energy 7.17 eV (film, 295 K, Drude-Lorentz fit to published optical spectra).", "Measured on NbN (Fm-3m): plasma energy 9.15 eV (film, Drude-Lorentz fit to a published dielectric function).", "Measured on NbN (Fm-3m): plasma energy 8.89 eV (film, Drude-Lorentz fit to a published dielectric function)."], "ground_state": {"method": "r²SCAN", "program": "dft", "energy_above_hull_meV_per_atom": 27, "magnetic_order": "none"}, "notes_on_the_results": {"notes": ["The plasma frequency is 2.92 eV in the ab plane and 3.42 along c, with a root mean square of 3.10.", "The resistivity times λ is 28.7 × 10⁻¹⁶ Ω m² in the ab plane and 20.0 along c, with a harmonic mean of 25.1.", "The remaining notes are on the crystal's structure and ground state.", "The crystal lies 27 meV per atom above another structure of this formula, one built by analogy with a form of TaN, in space group P-62m."]}, "run_times": {"this_property": ["r²SCAN single point with band energies, 3 runs (4 atoms, 1,183 k-points): from 5 s (bands at 150 k-points) to 10 s (bands at 320 k-points) on 4 vCPUs, summing to 22 s.", "BoltzTraP2, band interpolation and Boltzmann transport, 2 runs (4 atoms, 4 bands): 9 s (364 irreducible k-points) and 11 s (150 irreducible k-points) on 4 vCPUs (AMD EPYC).", "Together these used 2.8 vCPU-minutes."]}}